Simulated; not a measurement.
{"formula": "Mg2PtIn", "space_group": "P4/mmm", "property": "relaxed structure and formation energy", "method": {"name": "r²SCAN", "program": "our DFT code", "known_error": "On alloys and other crystals with few anions or none in our tests, it missed measured formation enthalpies by 0.05 eV per atom and volumes by 1.5% on average. Its competing phases and elements may have used any of our builds. Put on one zero, their energies agreed within 0.13 meV per atom in nine of ten, but about one magnetic run in fifty ended in another state."}, "notes": ["A learned potential took the relaxation's first steps, and DFT finished it. No distortion of lower symmetry was looked for, except any that an order of spins or orbitals brings, so the crystal may be unstable against one.", "The values with spin–orbit coupling rest on a further run, with no atom moved. All the others leave it out. In our tests on six compounds, our DFT code and VASP differed by 0.01 eV per atom on average in the coupling's effect on the formation energy.", "The hull is built from a list of measured and predicted phases of these elements, in the same method. Most of those were relaxed by a learned potential and then loosely by DFT, which in a few left the potential's cell as it was.", "In our tests the cohesive energies of 22 transition metals missed by 0.4 eV per atom on average, and a compound carries its elements' errors in proportion.", "The states at the Fermi level are averaged over about 0.1 eV.", "The formation energy is relative to hcp Mg, fcc Pt and tetragonal In."], "values": {"formation_energy_eV_per_atom": -0.551, "energy_above_hull_meV_per_atom": 80, "cohesive_energy_eV_per_atom": 3.43, "band_gap_eV": 0.0, "states_at_fermi_level_per_eV_per_atom": 0.26, "unenhanced_sommerfeld_coefficient_mJ_per_K2_per_mol_of_atoms": 0.6, "density_g_per_cm3": 7.88, "volume_Å3_per_atom": 18.89, "magnetic_order": "none", "formation_energy_with_spin_orbit_eV_per_atom": -0.532, "band_gap_with_spin_orbit_eV": 0.0, "states_at_fermi_level_with_spin_orbit_per_eV_per_atom": 0.26, "dimensions_of_bonding": 3, "is_polar": false, "nearest_neighbours_Å": {"Mg–Pt": 2.72, "In–In": 3.09}, "neighbours": {"Mg": "4 Pt at 2.72 Å, 4 Mg at 3.09 Å and 4 In at 3.20 Å", "Pt": "8 Mg at 2.72 Å and 4 Pt at 3.09 Å [distorted cuboctahedron]", "In": "4 In at 3.09 Å and 8 Mg at 3.20 Å [cuboctahedron]"}, "shortest_distances_of_other_pairs_Å": {"Pt–In": 3.97}, "lowest_mixture_of_other_formulas": [{"formula": "Mg7Pt4In5", "space_group": "P-6m2", "share_of_atoms": 0.8, "formation_energy_eV_per_atom": -0.631, "structure_is_from": "our own calculations"}, {"formula": "Mg3Pt", "space_group": "P6_3cm", "share_of_atoms": 0.2, "formation_energy_eV_per_atom": -0.62, "structure_is_from": "the Materials Project"}], "energy_above_that_mixture_meV_per_atom": 78}, "structure": {"cell": {"a": 3.085, "c": 7.939}, "sites": [["Mg", "2g", 0, 0, 0.2052], ["Pt", "1c", 0.5, 0.5, 0], ["In", "1d", 0.5, 0.5, 0.5]], "relaxed_in": "r²SCAN", "before_relaxation": {"source": "a calculated one from the Alexandria database", "space_group": "P4/mmm", "cell": {"a": 3.127, "c": 7.934}, "sites": [["Mg", "2g", 0, 0, 0.2053], ["Pt", "1c", 0.5, 0.5, 0], ["In", "1d", 0.5, 0.5, 0.5]]}}, "notes_on_the_results": {"notes": ["The crystal lies 80 meV per atom above another structure of this formula, one from our own calculations in space group P3m1. That structure has a formation energy of −0.631 eV per atom and 19.3 Å³ per atom, and is listed with 16 atoms in its primitive cell. On its own mesh of k-points, that structure's gap is zero in r²SCAN.", "No moments survive from a start with parallel spins."]}, "run_times": {"relaxation_and_ground_state": ["The learned potential PET-MAD, first guess at the structure, which DFT may not use (4 atoms): 10 s on 4 vCPUs (AMD EPYC).", "Our DFT code, r²SCAN single point, 3 runs (4 atoms): from 5 s (384 k-points, light settings) to 7 s (384 k-points, spin-polarised, light settings) on 4 vCPUs (Intel Xeon), summing to 18 s.", "Our DFT code, r²SCAN relaxation (4 atoms, 486 k-points, 6 steps): 9 s on 4 vCPUs (Intel Xeon).", "Our DFT code, r²SCAN relaxation (4 atoms, 2,700 k-points, 6 steps): 10 s on 16 vCPUs (Intel Xeon).", "Our DFT code, r²SCAN single point with band energies (4 atoms, 588 k-points, bands at 270 k-points): 7 s on 4 vCPUs (Intel Xeon).", "Our DFT code, r²SCAN single point with density of states (4 atoms, 2,000 k-points): 14 s on 4 vCPUs (Intel Xeon).", "Our DFT code, r²SCAN+SOC single point with density of states (4 atoms, 2,000 k-points): 10 s on 16 vCPUs (AMD EPYC).", "Together these used 9.2 vCPU-minutes."]}}